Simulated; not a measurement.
{"formula": "MnCoGa2", "space_group": "P4/mmm", "property": "optical response and colour of a metal", "method": {"name": "r²SCAN", "program": "dft", "known_error": "In our tests on 21 metals, its reflectance near 633 nm missed the measured one by 4 percentage points in the median, but by 19 to 28 in copper, TiN and AuAl₂, and in an earlier test by 38 in VN."}, "notes": ["The spectrum is that of independent particles, without local fields or spin–orbit coupling. The free electrons' damping isn't calculated, but taken as 0.1 eV. The transitions between bands are smeared by 0.1 eV, and their lifetimes, which would smooth peaks and dips, are left out.", "A reflectance is a flat surface's at normal incidence, and the colour is that of its mirror reflection in daylight. They and ε are means over polarisations. The film is free-standing and has that mean ε, and the sunlight is AM1.5G. The sphere is far smaller than the wavelength, and a value for a range is a mean over photon energy.", "These are the figures of the magnetic order that is given, and can change much with that order. The plasma energy and colour can be far off if the moments are false.", "The lowest plasmon is taken as the first energy at which ε₁ rises through zero with an ε₂ under 2, or under 5 if that zero is sharp. The strongest peak of energy loss can lie far higher. Over 8 eV ε₁ often grazes zero, so the plasmon can be many eV wide, and another zero could have counted. Its energy hasn't been tested against measurement.", "The remaining notes are on the crystal's structure and ground state.", "r²SCAN puts the magnetic metals Cr, Fe and Co too low in energy beside many of their compounds, so one that has been made can seem unstable, most of all where that element is among its competing phases.", "r²SCAN can give a metal moments that are too large, or that the real one lacks, and can choose the wrong order."], "structure": {"cell": {"a": 2.808, "c": 6.494}, "sites": [["Mn", "1a", 0, 0, 0], ["Co", "1b", 0, 0, 0.5], ["Ga", "2h", 0.5, 0.5, 0.2746]], "relaxed_in": "r²SCAN", "starting_structure": "a calculated one from the Alexandria database"}, "values": {"unscreened_plasma_energy_of_free_electrons_eV": 4.76, "least_unscreened_plasma_energy_over_polarisations_eV": 4.32, "polarisation_of_plasmon_and_onset": "along c", "lowest_plasmon_eV": 17.92, "interband_onset_eV": null, "reflectance_percent": {"450 nm": 46, "550 nm": 45, "633 nm": 47, "650 nm": 47}, "permittivity_at_633_nm": {"ε1": 4.0, "ε2": 16}, "interband_ε2": {"0.5 eV": 32, "0.75 eV": 28, "1 eV": 20, "1.25 eV": 16, "1.5 eV": 15, "2 eV": 15, "3 eV": 13, "5 eV": 10}, "colour_CIELAB": {"L*": 73, "a*": 1, "b*": 0, "C*": 1}, "sunlight_absorbed_by_an_opaque_piece_percent": 48, "daylight_through_a_10_nm_film_percent": 28, "width_of_hyperbolic_range_eV": 0.0, "absorption_of_a_small_sphere_in_water_um2_per_um3": {"400 to 700 nm": 14, "700 to 1350 nm": 7.1}, "mean_interband_ε2_from_800_to_2500_nm": 22}, "ground_state": {"method": "r²SCAN", "program": "dft", "energy_above_hull_meV_per_atom": 49, "magnetic_order": "ferrimagnetic"}, "notes_on_the_results": {"notes": ["The free electrons' plasma energy is 4.76 eV (4.3 across c and 5.5 along c). The plasmon is given for light polarised along c, where the crystal conducts best. That polarisation's ε₁ first rises through zero at 1.54 eV, but with an ε₂ of 15 that is too damped to count as a plasmon. The lowest zero that is sharp, or has little loss, is the plasmon at 17.92 eV.", "Up to 8 eV, the mean ε₂ of the transitions between bands has a local peak of 13 at 5.8 eV. For light polarised along c, the ε₂ of the transitions between bands is already over 1 at 0.3 eV, the lowest energy that is looked at, so no onset is given. A clear window, in which it stays under 1 just above the plasmon, is looked for only where the plasmon lies under 5 eV.", "At 633 nm, depending on the polarisation, it reflects 46% across c and 48% along c, a contrast of 3 points by the unrounded values.", "The absorption of a small sphere of it in water has no strong, clear peak between 0.5 and 5 eV, but rises to 36 μm² per μm³ by 5 eV. The sphere's plasmon needs ε₁ near −3.5 and a small ε₂.", "From 2.84 eV to 3.95 eV, ε₁ is negative for one polarisation and positive for another, and that is the widest of several such stretches. But to count as hyperbolic it has to be larger in size than ε₂ in both, and no such range is 0.05 eV wide. Within that stretch it comes nearest at 3.68 eV, where ε is 3.9 + 10i across c and −3.4 + 9.3i along c."]}, "run_times": {"this_property": ["r²SCAN single point with independent-particle optics (4 atoms, 4,046 k-points, 27 empty bands, spin-polarised): 12 min on 4 vCPUs (AMD EPYC)."]}}